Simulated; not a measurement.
{"formula": "Y2NiAu", "space_group": "Amm2", "property": "relaxed structure and formation energy", "method": {"name": "r²SCAN", "program": "our DFT code", "known_error": "On alloys and other crystals with few anions or none in our tests, it missed measured formation enthalpies by 0.05 eV per atom and volumes by 1.5% on average. Its competing phases and elements may have used any of our builds. Put on one zero, their energies agreed within 0.13 meV per atom in nine of ten, but about one magnetic run in fifty ended in another state."}, "notes": ["A learned potential took the relaxation's first steps, and DFT finished it. No distortion of lower symmetry was looked for, except any that an order of spins or orbitals brings, so the crystal may be unstable against one.", "The values with spin–orbit coupling rest on a further run, with no atom moved. All the others leave it out. In our tests on six compounds, our DFT code and VASP differed by 0.01 eV per atom on average in the coupling's effect on the formation energy.", "The hull is built from a list of measured and predicted phases of these elements, in the same method. Most of those were relaxed by a learned potential and then loosely by DFT, which in a few left the potential's cell as it was.", "In our tests the cohesive energies of 22 transition metals missed by 0.4 eV per atom on average, and a compound carries its elements' errors in proportion.", "The states at the Fermi level are averaged over about 0.1 eV.", "A label such as Y1 counts that element's sites, in the structure's order.", "The formation energy is relative to hcp Y (ferromagnetic in r²SCAN, unlike the real metal; the moments lower that metal by about 40 meV per Y atom), ferromagnetic fcc Ni and fcc Au.", "Our list of phases has no other structure of this formula, so none was compared."], "structure": {"cell": {"a": 4.461, "b": 3.803, "c": 10.409}, "sites": [["Y", "2a", 0, 0, 0], ["Y", "2b", 0.5, 0, 0.2798], ["Ni", "2a", 0, 0, 0.7205], ["Au", "2b", 0.5, 0, 0.5641]], "relaxed_in": "r²SCAN", "before_relaxation": {"source": "a calculated one from the Alexandria database", "space_group": "Amm2", "cell": {"a": 4.521, "b": 3.778, "c": 10.522}, "sites": [["Y", "2a", 0, 0, 0], ["Y", "2b", 0.5, 0, 0.28], ["Ni", "2a", 0, 0, 0.7217], ["Au", "2b", 0.5, 0, 0.563]]}}, "values": {"formation_energy_eV_per_atom": -0.639, "energy_above_hull_meV_per_atom": 26, "cohesive_energy_eV_per_atom": 4.72, "band_gap_eV": 0.0, "states_at_fermi_level_per_eV_per_atom": 0.59, "unenhanced_sommerfeld_coefficient_mJ_per_K2_per_mol_of_atoms": 1.4, "density_g_per_cm3": 8.15, "volume_Å3_per_atom": 22.07, "magnetic_order": "none", "formation_energy_with_spin_orbit_eV_per_atom": -0.665, "band_gap_with_spin_orbit_eV": 0.0, "states_at_fermi_level_with_spin_orbit_per_eV_per_atom": 0.59, "dimensions_of_bonding": 3, "is_polar": true, "nearest_neighbours_Å": {"Ni–Au": 2.76, "Y–Ni": 2.91, "Y–Au": 2.94}, "neighbours": {"Y1": "3 Ni (1 at 2.91 and 2 at 2.98 Å), 4 Au at 3.01 Å and 8 Y (2 at 3.67, 4 at 3.72 and 2 at 3.80 Å)", "Y2": "3 Au (2 at 2.94 and 1 at 2.96 Å), 4 Ni at 3.00 Å and 8 Y (2 at 3.67, 4 at 3.72 and 2 at 3.80 Å)", "Ni": "2 Au at 2.76 Å and 7 Y (1 at 2.91, 2 at 2.98 and 4 at 3.00 Å)", "Au": "2 Ni at 2.76 Å and 7 Y (2 at 2.94, 1 at 2.96 and 4 at 3.01 Å)"}, "shortest_distances_of_other_pairs_Å": {"Ni–Ni": 3.8, "Au–Au": 3.8}, "lowest_mixture_of_other_formulas": [{"formula": "YAu", "space_group": "Cmcm", "share_of_atoms": 0.5, "formation_energy_eV_per_atom": -0.957, "structure_is_from": "the Materials Project"}, {"formula": "YNi", "space_group": "Pnma", "share_of_atoms": 0.5, "formation_energy_eV_per_atom": -0.374, "structure_is_from": "the Materials Project"}], "energy_above_that_mixture_meV_per_atom": 26}, "notes_on_the_results": {"notes": ["No lower state came from starting with parallel or opposed spins."]}, "run_times": {"relaxation_and_ground_state": ["The learned potential PET-OMat, first guess at the structure, which DFT may not use (4 atoms): 5 s on 4 vCPUs (AMD EPYC).", "Our DFT code, r²SCAN single point, 11 runs: from 9 s (4 atoms, 120 k-points, spin-polarised) to 44 s (8 atoms, 192 k-points, spin-polarised, light settings) on 4 vCPUs, summing to 3.9 min.", "Our DFT code, r²SCAN relaxation (4 atoms, 420 k-points, 4 steps): 18 s on 4 vCPUs (Intel Xeon).", "Our DFT code, r²SCAN relaxation (4 atoms, 2,352 k-points, 5 steps): 18 s on 16 vCPUs (AMD EPYC).", "Our DFT code, r²SCAN single point with band energies (4 atoms, 480 k-points, bands at 418 k-points): 30 s on 4 vCPUs (AMD EPYC).", "Our DFT code, r²SCAN single point with density of states (4 atoms, 1,944 k-points): 36 s on 4 vCPUs (AMD EPYC).", "Our DFT code, r²SCAN+SOC single point with density of states (4 atoms, 1,944 k-points): 32 s on 16 vCPUs (AMD EPYC).", "Together these used 35 vCPU-minutes."]}}